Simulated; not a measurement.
{"property": "adsorption energy", "adsorbate": "F", "adsorbate_name": "fluorine atom", "adsorbate_formula": "F", "surface": "Ru(0001), with a quarter layer of O in hcp hollows (2×2)", "series": ["Adsorption of single atoms on Ru(0001), with a quarter layer of O in hcp hollows (2×2), changing the element", "Adsorption of the radicals CH3, NH2, OH and F on Ru(0001), with a quarter layer of O in hcp hollows (2×2), changing the element", "Adsorption of F on metals with adsorbed O, changing the metal, with its usual cover of O", "Adsorption of F on the metals, nitrides and oxides that meet in selective deposition, changing the surface", "Adsorption of F on Ru(0001), changing how the surface is ended"], "definition": "The energy of the slab with one adsorbate, less those of the relaxed clean slab and the free adsorbate, so that a negative one means binding. It has no zero-point, thermal or spin–orbit term.", "method": "Plane-wave PAW DFT, with a dipole correction and Gaussian smearing of 0.2 eV, extrapolated to none. r²SCAN+rVV10 relaxed the slabs at a cutoff of 570 eV with a shifted 2×2 mesh, and their energies are single points with a shifted 3×3 mesh. rev-vdW-DF2, vdW-DF2 and RPBE each relaxed the lowest structure and its references again, with no search of its own (so a looser form may be lower in it) and with the slab scaled to its own lattice, at 510 eV (570 for vdW-DF2). The free adsorbate is in a box, at Γ with 0.01 eV of smearing. The DFT code's cutoffs are the middle of a smooth edge, and its single points have its search for lower electronic states. The slab's runs have no spin, and that with the adsorbate was tested for a magnetic state.", "slab": "The slab was cut from the bulk crystal, with 4 atomic layers. The lowest 2 are held at the bulk's places. Its cell has 64 Ru and 4 O, and one adsorbate on one side, which is 0.99 per nm².", "search": "The learned potential PET-MAD with D3 and another learned potential proposed poses from 128 starts and 8 further moves. DFT took a few steps in 8 trials, and went on to relax 4. The search didn't look for reactions with the surface or for sites beneath it, which may lie lower. Starts were put in contact, so a barrier may lie between the gas and a structure here.", "known_errors": "This sort of face wasn't checked against measurements. On others r²SCAN+rVV10 mostly bound small adsorbates too strongly, with mean errors of 23% for atoms, radicals and CO on bare metals, 31% for other molecules there and 41% on bare conducting compounds. Against the RPA on its own structures, on Cu, Ru, Mo and TiN, r²SCAN+rVV10 bound molecules more strongly by 0.42 eV on average (44%, in 38 cases), and atoms and radicals by 0.45 eV (12%, in 17). rev-vdW-DF2 did so by 21% and 13%. In 70 random cases, two searches that were at least as thorough as this one differed by over 0.05 eV in five (by up to 1.2 eV, or about 50%), and in a sixth only one of them found a minimum with the molecule whole. So a lower structure is missed in a few per cent or more. In 25 cases, 1.3 to 2 times the area moved the energy by 0.02 eV on average (1%), and 0.19 at most. On ten metallic faces two more held layers moved CO's and O's energies by 0.06 eV on average (2%), and by 0.13 at most.", "adsorption_energy_eV": {"r²SCAN+rVV10": -4.08, "rev-vdW-DF2": -4.21, "vdW-DF2": -3.96, "RPBE": -3.73}, "the_same_from_half_of_F2_eV": {"r²SCAN+rVV10": -3.21, "rev-vdW-DF2": -3.03, "vdW-DF2": -3.05, "RPBE": -2.75}, "in_r²SCAN+rVV10": {"geometry": {"about": "A bond here is a distance within 0.4 Å of the sum of two covalent radii, or 0.3 Å with H.", "binding": "It is bonded to 1 Ru of the surface.", "bonds_to_the_surface": {"adsorbate F to surface Ru": {"ang": [1.92], "bond_index_ICOBI": [0.43]}}, "height_of_its_lowest_F_over_the_outermost_O_ang": 0.75, "largest_move_in_the_slab_but_for_H_ang": {"Ru": 0.03}, "shortest_distance_to_its_periodic_images_ang": 10.79}, "parts_of_the_energy_eV": {"straining_the_slab": 0.03, "joining_the_two_in_those_shapes": -4.11}, "rVV10's_term_within_the_whole_eV": -0.1, "bader_charges_e": {"net_on_the_adsorbate's_atoms": -0.62, "at_its_closest_bonds_before_and_after": {"surface Ru": [-0.01, 0.35]}}, "work_function_clean_and_covered_eV": [5.29, 5.67], "d_band_centre_of_the_clean_site_from_the_fermi_level_eV": {"Ru": -1.64}, "moments_muB": {"free_adsorbate": 1.0, "clean_slab": 0.0, "slab_with_the_adsorbate": 0.0, "of_which_on_the_adsorbate_by_hirshfeld": 0.0}, "vibrations": {"about": "Harmonic and unscaled. The slab is fixed but for atoms bonded to the adsorbate (unless 6.5 or more times as heavy as their partner), so some modes are partly the slab's. The zero-point change is with all of it fixed. The adsorbed list has only modes with over 12% of their kinetic energy on the adsorbate. Modes against the surface are rough, and those under 100 cm⁻¹ aren't listed.", "adsorbed_per_cm": [556], "change_of_zero_point_energy_on_adsorption_eV": 0.05}, "other_relaxed_structures": [{"binding": "It is bonded to 3 Ru of the surface, in a hollow with an atom of the next layer beneath it.", "closest_bonds": ["adsorbate F to surface Ru, 2.09 Å", "adsorbate F to surface Ru (which had 1 O among its neighbours), 2.35 Å"], "energy_from_the_same_zero_eV": -3.94}, {"binding": "It is bonded to 3 Ru of the surface, in a hollow with no atom of the next layer beneath it.", "closest_bonds": ["adsorbate F to surface Ru (which had 1 O among its neighbours), 2.24 Å", "adsorbate F to surface Ru (which had 1 O among its neighbours), 2.24 Å"], "energy_from_the_same_zero_eV": -3.86}], "structure": {"about": "In Å, from the slab's nearest atom, with z along the outward normal.", "cell_ang": [[10.788, 0.0, 0.0], [-5.394, 9.343, 0.0], [0.0, 0.0, 24.0]], "adsorbate": ["F -0.01 0.00 1.92"], "nearest_atoms_of_the_slab": ["Ru 0.00 0.00 0.00", "O -2.69 -1.56 1.17", "O 0.01 3.11 1.17", "O 2.70 -1.56 1.17", "Ru -2.71 0.09 0.05", "Ru -1.44 2.30 0.05", "Ru -1.27 -2.40 0.06", "Ru 1.44 2.30 0.06", "Ru 1.28 -2.40 0.05", "Ru 2.71 0.09 0.05"]}}, "as_the_other_functionals_relaxed_it": {"rev-vdW-DF2": {"lattice_longer_by_percent": 0.5, "bond_from_its_F_to_Ru_ang": 1.93}, "vdW-DF2": {"lattice_longer_by_percent": 3.6, "bond_from_its_F_to_Ru_ang": 1.98}, "RPBE": {"lattice_longer_by_percent": 1.4, "bond_from_its_F_to_Ru_ang": 1.95}}, "orbital_levels_from_the_vacuum_eV": {"about": "An empty level within 1.2 eV of the vacuum is left out.", "r²SCAN+rVV10": {"free_adsorbate": {"highest_filled": -10.74, "lowest_empty": -8.07}}}, "runs_below": "They are those on the slab with its adsorbate, and any that ran out of memory. The references' had like inputs, and are left out with their warnings. The first steps were stopped after six on purpose, which the DFT code can call a failure.", "run_times": ["relaxations with a learned potential, and not DFT (69 atoms): 4 s on one shared H100.", "search for poses with the learned potential PET-MAD-S 1.6.0 and D3 (69 atoms): 305 s on 16 vCPUs (Intel Xeon).", "r²SCAN+rVV10 first steps from several poses in the DFT code, 2 runs (69 atoms): 493 to 584 s each on 8 vCPUs (AMD EPYC).", "r²SCAN+rVV10 relaxation (69 atoms): 133 s on 8 vCPUs (AMD EPYC).", "r²SCAN+rVV10 forces at displaced structures, for vibrations, in the DFT code (69 atoms): 779 s on 8 vCPUs (AMD EPYC).", "r²SCAN+rVV10 single point (69 atoms): 1,094 s on 16 vCPUs (AMD EPYC).", "r²SCAN+rVV10 single point, 2 runs (69 atoms): 325 to 364 s each on 8 vCPUs (AMD EPYC).", "rev-vdW-DF2 relaxation (69 atoms): 79 s on 8 vCPUs (AMD EPYC).", "rev-vdW-DF2 single point (69 atoms): 71 s on 8 vCPUs (AMD EPYC).", "vdW-DF2 relaxation (69 atoms): 88 s on 8 vCPUs (AMD EPYC).", "vdW-DF2 single point (69 atoms): 69 s on 8 vCPUs (AMD EPYC).", "RPBE relaxation (69 atoms): 52 s on 8 vCPUs (AMD EPYC).", "RPBE single point (69 atoms): 108 s on 8 vCPUs (AMD EPYC)."]}